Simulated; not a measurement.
{"material": "amorphous Mg₀.₆Al₀.₄O₁.₀₃N₀.₁₁ on GaN", "family": "amorphous insulators on GaN and silicon carbide", "design": {"channel": "GaN", "host": "Mg", "guest": "Al", "share": 0.4, "nitrogen": 0.1}, "what": "one periodic stack of amorphous Mg₀.₆Al₀.₄O₁.₀₃N₀.₁₁ and GaN(0001), with two interfaces", "formula": "Al26Ga120Mg39H18N128O75", "method": "Quenched from the melt with the learned potential PET-MAD, and partly relaxed in r²SCAN with the channel's inner planes held. The barriers use this stack's line-up, HSE06 edges for the channel, and dielectric-dependent PBE0 edges for the vibrating glass. The channel is two mirrored halves, whose backs are capped with hydrogen and face each other across a gap.", "check_against_measurements": {"summary": "Barriers for holes were compared with 18 photoemission values from three groups, mostly of simple oxides on GaN. A change of insulator within one group's values was 0.63 eV off, against 1.03 eV for predicting no change, but among the metal oxides alone it was hardly better than predicting no change. Barriers for electrons failed the same check (1.6 eV off, no better than no change), and oxynitrides, the interface's own dipole and the other properties are unchecked.", "properties": {"barrier for holes": {"bar": "missed, with an error in a change of 0.63 eV, where 0.5 was allowed and predicting no change gives 1.03", "least_change_taken_as_resolved": "0.65 eV"}}, "failed": {"barrier for electrons": "an error in a change of 1.63 eV, against a bar of 0.50 and 1.60 for predicting no change"}}, "known_limit": "Against 12 measured cases on GaN and SiC, ten of this method's conduction edges were within about 0.8 eV, as often high as low. MgO's was about 3 eV too low, and that of an oxide of Al and Ti 1.5 eV too high. So a change in the barrier for electrons between insulators was no better than predicting none.", "caveats": ["By our own rule, a cell is partly crystallised if its cations' strongest Bragg peak is over half a perfect crystal's. Glassy ones have 0.15 to 0.4 of it, and some lie between.", "The hybrid's gaps of these glasses can miss those of real films by about 2 eV either way. Silica's is 9.9 eV against a measured 8.9 (Afanas'ev and Stesmans, 2000), and MgO's barriers on GaN are 2.3 eV for holes and 0.1 for electrons, against a measured 1.2 and 2.8 (Supardan and colleagues, 2019)."], "why_null": "On GaN, this method put the conduction edge about 3 eV too low for MgO, and 1.5 eV too high for an oxide of Al and Ti, so it gives no barrier for electrons for insulators like those.", "against_photoemission": "This very pair wasn't compared. In the check's MgO on GaN, the insulator's conduction edge over the channel's valence edge is 2.91 eV below one group's measured value, and the barrier for holes is 1.12 eV above one group's measured value. Nitrogen moves the valence edge, and this design may miss by another amount.", "quench_ps": 13.8, "partly_crystallised": false, "strongest_bragg_peak_of_the_cations": 0.238, "barriers_ev": {"electrons": null, "holes": 0.948}, "r2scan_gap_at_one_k_point_ev": 2.114, "largest_force_left_ev_angstrom": 0.034, "structure_from_learned_potential": {"lattice_angstrom": [[9.567, 5.524, 0.0], [-9.567, 5.524, 0.0], [0.0, 0.0, 46.566]], "sites_fractional": [["Ga", 0.0056, 0.5025, 0.6037], ["Ga", 0.1762, 0.8412, 0.6031], ["Ga", 0.0024, 0.0026, 0.6023], ["Ga", 0.1754, 0.3402, 0.6015], ["Ga", 0.3389, 0.6737, 0.6019], ["Ga", 0.3445, 0.1776, 0.6039], ["Ga", 0.5059, 0.5057, 0.6018], ["Ga", 0.6712, 0.8353, 0.5999], ["Ga", 0.5023, 0.0052, 0.6029], ["Ga", 0.6724, 0.338, 0.6008], ["Ga", 0.8419, 0.6712, 0.6044], ["Ga", 0.8391, 0.1717, 0.5986], ["N", 0.1697, 0.6709, 0.5893], ["N", 0.339, 0.009, 0.5891], ["N", 0.1724, 0.1698, 0.59], ["N", 0.3403, 0.507, 0.5883], ["N", 0.5052, 0.8403, 0.5884], ["N", 0.5059, 0.34, 0.588], ["N", 0.6744, 0.669, 0.5886], ["N", 0.8388, 0.0028, 0.5872], ["N", 0.6689, 0.1693, 0.588], ["N", 0.8412, 0.5051, 0.5893], ["N", 0.0067, 0.8381, 0.5896], ["N", 0.0082, 0.3397, 0.5881], ["Ga", 0.1667, 0.6671, 0.5471], ["Ga", 0.334, 0.0013, 0.547], ["Ga", 0.1676, 0.1667, 0.5472], ["Ga", 0.3345, 0.5011, 0.5465], ["Ga", 0.5004, 0.8344, 0.5465], ["Ga", 0.5001, 0.3337, 0.5464], ["Ga", 0.668, 0.6663, 0.5466], ["Ga", 0.8343, 0.0, 0.5458], ["Ga", 0.6659, 0.1664, 0.5462], ["Ga", 0.8349, 0.5013, 0.5471], ["Ga", 0.0008, 0.8336, 0.5473], ["Ga", 0.0017, 0.3352, 0.5463], ["N", 0.0, 0.5, 0.533], ["N", 0.1667, 0.8333, 0.533], ["N", 0.0, 0.0, 0.533], ["N", 0.1667, 0.3333, 0.533], ["N", 0.3333, 0.6667, 0.533], ["N", 0.3333, 0.1667, 0.533], ["N", 0.5, 0.5, 0.533], ["N", 0.6667, 0.8333, 0.533], ["N", 0.5, 0.0, 0.533], ["N", 0.6667, 0.3333, 0.533], ["N", 0.8333, 0.6667, 0.533], ["N", 0.8333, 0.1667, 0.533], ["Ga", 0.0, 0.5, 0.491], ["Ga", 0.1667, 0.8333, 0.491], ["Ga", 0.0, 0.0, 0.491], ["Ga", 0.1667, 0.3333, 0.491], ["Ga", 0.3333, 0.6667, 0.491], ["Ga", 0.3333, 0.1667, 0.491], ["Ga", 0.5, 0.5, 0.491], ["Ga", 0.6667, 0.8333, 0.491], ["Ga", 0.5, 0.0, 0.491], ["Ga", 0.6667, 0.3333, 0.491], ["Ga", 0.8333, 0.6667, 0.491], ["Ga", 0.8333, 0.1667, 0.491], ["N", 0.1667, 0.6667, 0.4772], ["N", 0.3333, 1.0, 0.4772], ["N", 0.1667, 0.1667, 0.4772], ["N", 0.3333, 0.5, 0.4772], ["N", 0.5, 0.8333, 0.4772], ["N", 0.5, 0.3333, 0.4772], ["N", 0.6667, 0.6667, 0.4772], ["N", 0.8333, 1.0, 0.4772], ["N", 0.6667, 0.1667, 0.4772], ["N", 0.8333, 0.5, 0.4772], ["N", 0.0, 0.8333, 0.4772], ["N", 1.0, 0.3333, 0.4772], ["Ga", 0.1667, 0.6667, 0.4352], ["Ga", 0.3333, 1.0, 0.4352], ["Ga", 0.1667, 0.1667, 0.4352], ["Ga", 0.3333, 0.5, 0.4352], ["Ga", 0.5, 0.8333, 0.4352], ["Ga", 0.5, 0.3333, 0.4352], ["Ga", 0.6667, 0.6667, 0.4352], ["Ga", 0.8333, 1.0, 0.4352], ["Ga", 0.6667, 0.1667, 0.4352], ["Ga", 0.8333, 0.5, 0.4352], ["Ga", 0.0, 0.8333, 0.4352], ["Ga", 1.0, 0.3333, 0.4352], ["N", 0.0, 0.5, 0.4215], ["N", 0.1667, 0.8333, 0.4215], ["N", 0.0, 0.0, 0.4215], ["N", 0.1667, 0.3333, 0.4215], ["N", 0.3333, 0.6667, 0.4215], ["N", 0.3333, 0.1667, 0.4215], ["N", 0.5, 0.5, 0.4215], ["N", 0.6667, 0.8333, 0.4215], ["N", 0.5, 0.0, 0.4215], ["N", 0.6667, 0.3333, 0.4215], ["N", 0.8333, 0.6667, 0.4215], ["N", 0.8333, 0.1667, 0.4215], ["Ga", 0.0, 0.5, 0.3794], ["Ga", 0.1667, 0.8333, 0.3794], ["Ga", 0.0, 0.0, 0.3794], ["Ga", 0.1667, 0.3333, 0.3794], ["Ga", 0.3333, 0.6667, 0.3794], ["Ga", 0.3333, 0.1667, 0.3794], ["Ga", 0.5, 0.5, 0.3794], ["Ga", 0.6667, 0.8333, 0.3794], ["Ga", 0.5, 0.0, 0.3794], ["Ga", 0.6667, 0.3333, 0.3794], ["Ga", 0.8333, 0.6667, 0.3794], ["Ga", 0.8333, 0.1667, 0.3794], ["N", 0.1667, 0.6667, 0.3657], ["N", 0.3333, 1.0, 0.3657], ["N", 0.1667, 0.1667, 0.3657], ["N", 0.3333, 0.5, 0.3657], ["N", 0.5, 0.8333, 0.3657], ["N", 0.5, 0.3333, 0.3657], ["N", 0.6667, 0.6667, 0.3657], ["N", 0.8333, 1.0, 0.3657], ["N", 0.6667, 0.1667, 0.3657], ["N", 0.8333, 0.5, 0.3657], ["N", 0.0, 0.8333, 0.3657], ["N", 1.0, 0.3333, 0.3657], ["H", 0.3333, 1.0, 0.3438], ["H", 0.1667, 0.1667, 0.3438], ["H", 0.3333, 0.5, 0.3438], ["H", 0.5, 0.8333, 0.3438], ["H", 0.6667, 0.6667, 0.3438], ["H", 0.6667, 0.1667, 0.3438], ["H", 0.8333, 0.5, 0.3438], ["H", 0.0, 0.8333, 0.3438], ["H", 1.0, 0.3333, 0.3438], ["Ga", 0.9992, 0.5017, 0.0012], ["Ga", 0.1611, 0.8296, 0.0001], ["Ga", 0.0012, 0.9989, 0.9973], ["Ga", 0.1669, 0.3358, 0.0037], ["Ga", 0.3385, 0.6698, 0.9998], ["Ga", 0.3259, 0.1626, 0.0028], ["Ga", 0.4998, 0.4996, 0.0027], ["Ga", 0.6702, 0.8377, 0.9999], ["Ga", 0.4987, 0.9998, 0.9992], ["Ga", 0.6651, 0.3309, 0.9984], ["Ga", 0.8292, 0.6653, 0.9964], ["Ga", 0.8331, 0.1671, 0.9994], ["N", 0.1694, 0.668, 0.0137], ["N", 0.3298, 0.9954, 0.0136], ["N", 0.1613, 0.1643, 0.0153], ["N", 0.3354, 0.5038, 0.0151], ["N", 0.5035, 0.8367, 0.0136], ["N", 0.4987, 0.3298, 0.0138], ["N", 0.6681, 0.6694, 0.0136], ["N", 0.8365, 0.0021, 0.0131], ["N", 0.6653, 0.1664, 0.0131], ["N", 0.8287, 0.5, 0.0127], ["N", 0.9952, 0.8295, 0.013], ["N", 0.9967, 0.3338, 0.0146], ["Ga", 0.1674, 0.6671, 0.0557], ["Ga", 0.333, 0.9987, 0.0558], ["Ga", 0.165, 0.1653, 0.0565], ["Ga", 0.3339, 0.5012, 0.0566], ["Ga", 0.5008, 0.834, 0.0555], ["Ga", 0.5006, 0.3328, 0.0559], ["Ga", 0.6683, 0.668, 0.0556], ["Ga", 0.8345, 0.0005, 0.0552], ["Ga", 0.6668, 0.1669, 0.0553], ["Ga", 0.8322, 0.5005, 0.055], ["Ga", 0.9987, 0.8327, 0.055], ["Ga", 0.9988, 0.3331, 0.0562], ["N", 0.0, 0.5, 0.0695], ["N", 0.1667, 0.8333, 0.0695], ["N", 0.0, 0.0, 0.0695], ["N", 0.1667, 0.3333, 0.0695], ["N", 0.3333, 0.6667, 0.0695], ["N", 0.3333, 0.1667, 0.0695], ["N", 0.5, 0.5, 0.0695], ["N", 0.6667, 0.8333, 0.0695], ["N", 0.5, 0.0, 0.0695], ["N", 0.6667, 0.3333, 0.0695], ["N", 0.8333, 0.6667, 0.0695], ["N", 0.8333, 0.1667, 0.0695], ["Ga", 0.0, 0.5, 0.1115], ["Ga", 0.1667, 0.8333, 0.1115], ["Ga", 0.0, 0.0, 0.1115], ["Ga", 0.1667, 0.3333, 0.1115], ["Ga", 0.3333, 0.6667, 0.1115], ["Ga", 0.3333, 0.1667, 0.1115], ["Ga", 0.5, 0.5, 0.1115], ["Ga", 0.6667, 0.8333, 0.1115], ["Ga", 0.5, 0.0, 0.1115], ["Ga", 0.6667, 0.3333, 0.1115], ["Ga", 0.8333, 0.6667, 0.1115], ["Ga", 0.8333, 0.1667, 0.1115], ["N", 0.1667, 0.6667, 0.1253], ["N", 0.3333, 1.0, 0.1253], ["N", 0.1667, 0.1667, 0.1253], ["N", 0.3333, 0.5, 0.1253], ["N", 0.5, 0.8333, 0.1253], ["N", 0.5, 0.3333, 0.1253], ["N", 0.6667, 0.6667, 0.1253], ["N", 0.8333, 1.0, 0.1253], ["N", 0.6667, 0.1667, 0.1253], ["N", 0.8333, 0.5, 0.1253], ["N", 0.0, 0.8333, 0.1253], ["N", 1.0, 0.3333, 0.1253], ["Ga", 0.1667, 0.6667, 0.1673], ["Ga", 0.3333, 1.0, 0.1673], ["Ga", 0.1667, 0.1667, 0.1673], ["Ga", 0.3333, 0.5, 0.1673], ["Ga", 0.5, 0.8333, 0.1673], ["Ga", 0.5, 0.3333, 0.1673], ["Ga", 0.6667, 0.6667, 0.1673], ["Ga", 0.8333, 1.0, 0.1673], ["Ga", 0.6667, 0.1667, 0.1673], ["Ga", 0.8333, 0.5, 0.1673], ["Ga", 0.0, 0.8333, 0.1673], ["Ga", 1.0, 0.3333, 0.1673], ["N", 0.0, 0.5, 0.1811], ["N", 0.1667, 0.8333, 0.1811], ["N", 0.0, 0.0, 0.1811], ["N", 0.1667, 0.3333, 0.1811], ["N", 0.3333, 0.6667, 0.1811], ["N", 0.3333, 0.1667, 0.1811], ["N", 0.5, 0.5, 0.1811], ["N", 0.6667, 0.8333, 0.1811], ["N", 0.5, 0.0, 0.1811], ["N", 0.6667, 0.3333, 0.1811], ["N", 0.8333, 0.6667, 0.1811], ["N", 0.8333, 0.1667, 0.1811], ["Ga", 0.0, 0.5, 0.2231], ["Ga", 0.1667, 0.8333, 0.2231], ["Ga", 0.0, 0.0, 0.2231], ["Ga", 0.1667, 0.3333, 0.2231], ["Ga", 0.3333, 0.6667, 0.2231], ["Ga", 0.3333, 0.1667, 0.2231], ["Ga", 0.5, 0.5, 0.2231], ["Ga", 0.6667, 0.8333, 0.2231], ["Ga", 0.5, 0.0, 0.2231], ["Ga", 0.6667, 0.3333, 0.2231], ["Ga", 0.8333, 0.6667, 0.2231], ["Ga", 0.8333, 0.1667, 0.2231], ["N", 0.1667, 0.6667, 0.2368], ["N", 0.3333, 1.0, 0.2368], ["N", 0.1667, 0.1667, 0.2368], ["N", 0.3333, 0.5, 0.2368], ["N", 0.5, 0.8333, 0.2368], ["N", 0.5, 0.3333, 0.2368], ["N", 0.6667, 0.6667, 0.2368], ["N", 0.8333, 1.0, 0.2368], ["N", 0.6667, 0.1667, 0.2368], ["N", 0.8333, 0.5, 0.2368], ["N", 0.0, 0.8333, 0.2368], ["N", 1.0, 0.3333, 0.2368], ["H", 0.3333, 1.0, 0.2587], ["H", 0.1667, 0.1667, 0.2587], ["H", 0.3333, 0.5, 0.2587], ["H", 0.5, 0.8333, 0.2587], ["H", 0.6667, 0.6667, 0.2587], ["H", 0.6667, 0.1667, 0.2587], ["H", 0.8333, 0.5, 0.2587], ["H", 0.0, 0.8333, 0.2587], ["H", 1.0, 0.3333, 0.2587], ["N", 0.8203, 0.6696, 0.9538], ["Mg", 0.2567, 0.3703, 0.8532], ["Al", 0.6879, 0.953, 0.8752], ["O", 0.676, 0.8351, 0.9588], ["Al", 0.0435, 0.4629, 0.8902], ["O", 0.4667, 0.1257, 0.695], ["O", 0.3682, 0.2122, 0.6441], ["Mg", 0.7301, 0.0838, 0.7584], ["N", 0.7206, 0.0062, 0.6843], ["O", 0.8639, 0.4207, 0.7688], ["O", 0.0031, 0.5103, 0.9619], ["Mg", 0.8499, 0.5095, 0.6707], ["Al", 0.8292, 0.0592, 0.8151], ["O", 0.5699, 0.4079, 0.7717], ["O", 0.515, 0.1437, 0.8618], ["O", 0.0356, 0.2008, 0.9223], ["O", 0.1966, 0.8532, 0.6428], ["O", 0.5132, 0.5052, 0.6423], ["Mg", 0.0322, 0.8413, 0.6645], ["N", 0.1377, 0.9447, 0.7993], ["Mg", 0.5166, 0.5925, 0.8788], ["Mg", 0.5492, 0.7561, 0.8286], ["O", 0.827, 0.6687, 0.7656], ["O", 0.0551, 0.3295, 0.8689], ["O", 0.612, 0.904, 0.738], ["O", 0.1228, 0.2974, 0.7611], ["Al", 0.1997, 0.3589, 0.7952], ["Al", 0.405, 0.6304, 0.7642], ["O", 0.2131, 0.9373, 0.8575], ["O", 0.3505, 0.68, 0.96], ["Mg", 0.8352, 0.4866, 0.9403], ["Mg", 0.2801, 0.0843, 0.7203], ["O", 0.6868, 0.8413, 0.6395], ["N", 0.0176, 0.0006, 0.9563], ["Mg", 0.9293, 0.7543, 0.7244], ["O", 0.5131, 0.5031, 0.963], ["O", 0.9585, 0.784, 0.8422], ["Al", 0.1383, 0.8284, 0.827], ["Mg", 0.2067, 0.7296, 0.7238], ["Al", 0.2094, 0.6065, 0.8367], ["O", 0.6269, 0.1715, 0.7446], ["Mg", 0.008, 0.347, 0.9423], ["Mg", 0.504, 0.8447, 0.6627], ["Al", 0.913, 0.6081, 0.8501], ["Mg", 0.6674, 0.1561, 0.9387], ["O", 0.8402, 0.974, 0.781], ["O", 0.1737, 0.3409, 0.9647], ["Al", 0.6463, 0.664, 0.9468], ["O", 0.1743, 0.5168, 0.917], ["O", 0.6656, 0.3328, 0.6405], ["Al", 0.4589, 0.0302, 0.892], ["Al", 0.6535, 0.5889, 0.7776], ["N", 0.646, 0.4614, 0.6892], ["Mg", 0.3332, 0.5038, 0.938], ["O", 0.3143, 0.9226, 0.7485], ["Mg", 0.5119, 0.8388, 0.937], ["Al", 0.402, 0.3619, 0.7559], ["Mg", 0.6432, 0.2941, 0.7116], ["O", 0.9405, 0.0201, 0.8342], ["O", 0.8367, 0.1622, 0.6378], ["O", 0.1912, 0.3519, 0.6415], ["Mg", 0.4753, 0.3162, 0.9465], ["Mg", 0.6481, 0.2816, 0.7798], ["O", 0.0694, 0.9561, 0.738], ["O", 0.7856, 0.7818, 0.7038], ["N", 0.0815, 0.6211, 0.8662], ["O", 0.5286, 0.6455, 0.9185], ["O", 0.9838, 0.0036, 0.6434], ["Al", 0.5362, 0.3627, 0.6578], ["O", 0.8519, 0.2034, 0.7943], ["Mg", 0.3859, 0.8887, 0.7884], ["Mg", 0.1307, 0.0612, 0.8391], ["Mg", 0.856, 0.8192, 0.8744], ["Mg", 0.1785, 0.6606, 0.9435], ["Al", 0.8562, 0.1753, 0.6995], ["Al", 0.0679, 0.3783, 0.6623], ["Al", 0.0184, 0.1688, 0.8858], ["Al", 0.1495, 0.8963, 0.7627], ["O", 0.8605, 0.0015, 0.8904], ["O", 0.8565, 0.6777, 0.6441], ["O", 0.3174, 0.3175, 0.9234], ["Al", 0.9313, 0.5961, 0.7758], ["O", 0.1912, 0.5104, 0.6857], ["O", 0.6566, 0.3242, 0.9571], ["O", 0.0127, 0.4904, 0.6443], ["O", 0.1462, 0.8216, 0.9585], ["O", 0.8891, 0.3876, 0.9114], ["O", 0.0093, 0.8145, 0.9048], ["O", 0.3002, 0.8739, 0.9074], ["Al", 0.1639, 0.1914, 0.9462], ["O", 0.5703, 0.6441, 0.7508], ["O", 0.475, 0.7719, 0.7887], ["O", 0.022, 0.2254, 0.6834], ["O", 0.3179, 0.1827, 0.7573], ["N", 0.5997, 0.9966, 0.9042], ["O", 0.1765, 0.1699, 0.8752], ["O", 0.3481, 0.6855, 0.6411], ["Al", 0.6696, 0.85, 0.7068], ["Al", 0.824, 0.0069, 0.6527], ["O", 0.368, 0.4708, 0.781], ["Al", 0.1489, 0.8112, 0.8855], ["O", 0.2498, 0.7616, 0.8175], ["O", 0.307, 0.1557, 0.9633], ["O", 0.0244, 0.6907, 0.6927], ["Al", 0.3431, 0.9954, 0.6683], ["Mg", 0.9055, 0.3836, 0.8133], ["O", 0.4948, 0.0108, 0.6434], ["Mg", 0.215, 0.4325, 0.7221], ["O", 0.0679, 0.7137, 0.754], ["Mg", 0.3262, 0.135, 0.7966], ["O", 0.4194, 0.1525, 0.9115], ["O", 0.3453, 0.8486, 0.6899], ["O", 0.483, 0.0894, 0.8009], ["Mg", 0.6914, 0.6745, 0.6631], ["O", 0.2704, 0.6086, 0.7425], ["Mg", 0.5654, 0.5602, 0.7123], ["O", 0.677, 0.7077, 0.805], ["Mg", 0.3208, 0.9971, 0.9438], ["O", 0.8093, 0.3025, 0.6896], ["O", 0.1963, 0.0214, 0.682], ["Mg", 0.6778, 0.1714, 0.6583], ["O", 0.7583, 0.5449, 0.8682], ["O", 0.4918, 0.9993, 0.9593], ["O", 0.8932, 0.165, 0.735], ["N", 0.6655, 0.001, 0.8363], ["Mg", 0.1846, 0.6809, 0.6647], ["O", 0.3751, 0.4051, 0.7211], ["Mg", 0.6143, 0.3592, 0.8582], ["Mg", 0.8597, 0.0261, 0.9377], ["O", 0.9508, 0.5864, 0.8134], ["O", 0.8304, 0.169, 0.9595], ["O", 0.2361, 0.2501, 0.8174], ["Al", 0.9929, 0.8294, 0.9432], ["Al", 0.3422, 0.2412, 0.8928], ["Mg", 0.9622, 0.3236, 0.761], ["Mg", 0.163, 0.1637, 0.6614], ["Mg", 0.0079, 0.0865, 0.7532], ["Al", 0.5965, 0.1233, 0.8313], ["O", 0.357, 0.5889, 0.8486], ["O", 0.7062, 0.3095, 0.8245], ["O", 0.1251, 0.4512, 0.8128], ["O", 0.4459, 0.3847, 0.8696], ["Mg", 0.488, 0.9929, 0.7229], ["O", 0.5312, 0.6963, 0.6876], ["Mg", 0.8946, 0.8495, 0.8072], ["Mg", 0.3662, 0.5432, 0.6626], ["Mg", 0.6598, 0.8232, 0.7715], ["O", 0.6564, 0.7782, 0.8656]]}, "structure_after_r2scan": {"lattice_angstrom": [[9.567, 5.524, 0.0], [-9.567, 5.524, 0.0], [0.0, 0.0, 46.566]], "sites_fractional": [["Ga", 0.0011, 0.4993, 0.6035], ["Ga", 0.1721, 0.8379, 0.6031], ["Ga", 0.9986, 0.0, 0.6028], ["Ga", 0.1708, 0.3366, 0.6019], ["Ga", 0.3351, 0.67, 0.6016], ["Ga", 0.3406, 0.1743, 0.6039], ["Ga", 0.5022, 0.502, 0.6021], ["Ga", 0.6673, 0.8318, 0.5999], ["Ga", 0.4988, 0.001, 0.6024], ["Ga", 0.6687, 0.3345, 0.6014], ["Ga", 0.8374, 0.6681, 0.6047], ["Ga", 0.8356, 0.1697, 0.5997], ["N", 0.166, 0.668, 0.5891], ["N", 0.3352, 0.0059, 0.589], ["N", 0.1687, 0.1668, 0.59], ["N", 0.3365, 0.5028, 0.5884], ["N", 0.5018, 0.8364, 0.588], ["N", 0.5028, 0.3368, 0.5881], ["N", 0.6707, 0.6657, 0.5886], ["N", 0.8356, 0.0009, 0.5876], ["N", 0.6664, 0.1669, 0.5881], ["N", 0.837, 0.5022, 0.5894], ["N", 0.0026, 0.8355, 0.5898], ["N", 0.0045, 0.3367, 0.5882], ["Ga", 0.1661, 0.6667, 0.5471], ["Ga", 0.3335, 0.0011, 0.5471], ["Ga", 0.1671, 0.1663, 0.5474], ["Ga", 0.334, 0.5005, 0.5467], ["Ga", 0.5001, 0.8341, 0.5464], ["Ga", 0.5, 0.3335, 0.5467], ["Ga", 0.6675, 0.6658, 0.5468], ["Ga", 0.8341, 0.0001, 0.5462], ["Ga", 0.6659, 0.1664, 0.5465], ["Ga", 0.8342, 0.5009, 0.5473], ["Ga", 0.0001, 0.8333, 0.5475], ["Ga", 0.0011, 0.3347, 0.5465], ["N", 0.0, 0.5, 0.533], ["N", 0.1667, 0.8333, 0.533], ["N", 0.0, 0.0, 0.533], ["N", 0.1667, 0.3333, 0.533], ["N", 0.3333, 0.6667, 0.533], ["N", 0.3333, 0.1667, 0.533], ["N", 0.5, 0.5, 0.533], ["N", 0.6667, 0.8333, 0.533], ["N", 0.5, 0.0, 0.533], ["N", 0.6667, 0.3333, 0.533], ["N", 0.8333, 0.6667, 0.533], ["N", 0.8333, 0.1667, 0.533], ["Ga", 0.0, 0.5, 0.491], ["Ga", 0.1667, 0.8333, 0.491], ["Ga", 0.0, 0.0, 0.491], ["Ga", 0.1667, 0.3333, 0.491], ["Ga", 0.3333, 0.6667, 0.491], ["Ga", 0.3333, 0.1667, 0.491], ["Ga", 0.5, 0.5, 0.491], ["Ga", 0.6667, 0.8333, 0.491], ["Ga", 0.5, 0.0, 0.491], ["Ga", 0.6667, 0.3333, 0.491], ["Ga", 0.8333, 0.6667, 0.491], ["Ga", 0.8333, 0.1667, 0.491], ["N", 0.1667, 0.6667, 0.4772], ["N", 0.3333, 1.0, 0.4772], ["N", 0.1667, 0.1667, 0.4772], ["N", 0.3333, 0.5, 0.4772], ["N", 0.5, 0.8333, 0.4772], ["N", 0.5, 0.3333, 0.4772], ["N", 0.6667, 0.6667, 0.4772], ["N", 0.8333, 1.0, 0.4772], ["N", 0.6667, 0.1667, 0.4772], ["N", 0.8333, 0.5, 0.4772], ["N", 0.0, 0.8333, 0.4772], ["N", 1.0, 0.3333, 0.4772], ["Ga", 0.1667, 0.6667, 0.4352], ["Ga", 0.3333, 1.0, 0.4352], ["Ga", 0.1667, 0.1667, 0.4352], ["Ga", 0.3333, 0.5, 0.4352], ["Ga", 0.5, 0.8333, 0.4352], ["Ga", 0.5, 0.3333, 0.4352], ["Ga", 0.6667, 0.6667, 0.4352], ["Ga", 0.8333, 1.0, 0.4352], ["Ga", 0.6667, 0.1667, 0.4352], ["Ga", 0.8333, 0.5, 0.4352], ["Ga", 0.0, 0.8333, 0.4352], ["Ga", 1.0, 0.3333, 0.4352], ["N", 0.0, 0.5, 0.4215], ["N", 0.1667, 0.8333, 0.4215], ["N", 0.0, 0.0, 0.4215], ["N", 0.1667, 0.3333, 0.4215], ["N", 0.3333, 0.6667, 0.4215], ["N", 0.3333, 0.1667, 0.4215], ["N", 0.5, 0.5, 0.4215], ["N", 0.6667, 0.8333, 0.4215], ["N", 0.5, 0.0, 0.4215], ["N", 0.6667, 0.3333, 0.4215], ["N", 0.8333, 0.6667, 0.4215], ["N", 0.8333, 0.1667, 0.4215], ["Ga", 0.0, 0.5, 0.3794], ["Ga", 0.1667, 0.8333, 0.3794], ["Ga", 0.0, 0.0, 0.3794], ["Ga", 0.1667, 0.3333, 0.3794], ["Ga", 0.3333, 0.6667, 0.3794], ["Ga", 0.3333, 0.1667, 0.3794], ["Ga", 0.5, 0.5, 0.3794], ["Ga", 0.6667, 0.8333, 0.3794], ["Ga", 0.5, 0.0, 0.3794], ["Ga", 0.6667, 0.3333, 0.3794], ["Ga", 0.8333, 0.6667, 0.3794], ["Ga", 0.8333, 0.1667, 0.3794], ["N", 0.1667, 0.6667, 0.3657], ["N", 0.3333, 1.0, 0.3657], ["N", 0.1667, 0.1667, 0.3657], ["N", 0.3333, 0.5, 0.3657], ["N", 0.5, 0.8333, 0.3657], ["N", 0.5, 0.3333, 0.3657], ["N", 0.6667, 0.6667, 0.3657], ["N", 0.8333, 1.0, 0.3657], ["N", 0.6667, 0.1667, 0.3657], ["N", 0.8333, 0.5, 0.3657], ["N", 0.0, 0.8333, 0.3657], ["N", 1.0, 0.3333, 0.3657], ["H", 0.3333, 1.0, 0.3438], ["H", 0.1667, 0.1667, 0.3438], ["H", 0.3333, 0.5, 0.3438], ["H", 0.5, 0.8333, 0.3438], ["H", 0.6667, 0.6667, 0.3438], ["H", 0.6667, 0.1667, 0.3438], ["H", 0.8333, 0.5, 0.3438], ["H", 0.0, 0.8333, 0.3438], ["H", 1.0, 0.3333, 0.3438], ["Ga", 0.9971, 0.5009, 0.0013], ["Ga", 0.158, 0.8285, 0.0002], ["Ga", 0.9985, 0.9976, 0.9976], ["Ga", 0.1644, 0.3352, 0.0036], ["Ga", 0.3359, 0.6682, 0.9993], ["Ga", 0.3232, 0.1622, 0.0029], ["Ga", 0.4964, 0.4979, 0.0032], ["Ga", 0.6669, 0.8352, 0.9997], ["Ga", 0.4955, 0.9997, 0.9996], ["Ga", 0.6613, 0.3298, 0.9985], ["Ga", 0.8268, 0.6639, 0.9971], ["Ga", 0.8292, 0.1655, 0.9994], ["N", 0.1678, 0.6674, 0.0135], ["N", 0.3267, 0.9949, 0.0138], ["N", 0.1587, 0.1639, 0.0153], ["N", 0.3324, 0.5032, 0.0151], ["N", 0.5007, 0.8355, 0.0133], ["N", 0.4961, 0.3286, 0.0142], ["N", 0.6654, 0.6683, 0.0139], ["N", 0.8329, 0.0004, 0.0129], ["N", 0.6626, 0.1658, 0.0133], ["N", 0.8264, 0.4982, 0.0129], ["N", 0.9932, 0.8289, 0.0133], ["N", 0.9939, 0.3325, 0.0144], ["Ga", 0.1674, 0.6672, 0.0556], ["Ga", 0.3325, 0.9986, 0.0558], ["Ga", 0.1647, 0.1654, 0.0564], ["Ga", 0.3334, 0.5012, 0.0565], ["Ga", 0.5005, 0.8337, 0.0553], ["Ga", 0.5003, 0.3325, 0.056], ["Ga", 0.6681, 0.668, 0.0556], ["Ga", 0.834, 0.0002, 0.055], ["Ga", 0.6664, 0.1669, 0.0553], ["Ga", 0.8318, 0.5002, 0.0551], ["Ga", 0.9986, 0.8328, 0.0551], ["Ga", 0.9983, 0.3329, 0.056], ["N", 0.0, 0.5, 0.0695], ["N", 0.1667, 0.8333, 0.0695], ["N", 0.0, 0.0, 0.0695], ["N", 0.1667, 0.3333, 0.0695], ["N", 0.3333, 0.6667, 0.0695], ["N", 0.3333, 0.1667, 0.0695], ["N", 0.5, 0.5, 0.0695], ["N", 0.6667, 0.8333, 0.0695], ["N", 0.5, 0.0, 0.0695], ["N", 0.6667, 0.3333, 0.0695], ["N", 0.8333, 0.6667, 0.0695], ["N", 0.8333, 0.1667, 0.0695], ["Ga", 0.0, 0.5, 0.1115], ["Ga", 0.1667, 0.8333, 0.1115], ["Ga", 0.0, 0.0, 0.1115], ["Ga", 0.1667, 0.3333, 0.1115], ["Ga", 0.3333, 0.6667, 0.1115], ["Ga", 0.3333, 0.1667, 0.1115], ["Ga", 0.5, 0.5, 0.1115], ["Ga", 0.6667, 0.8333, 0.1115], ["Ga", 0.5, 0.0, 0.1115], ["Ga", 0.6667, 0.3333, 0.1115], ["Ga", 0.8333, 0.6667, 0.1115], ["Ga", 0.8333, 0.1667, 0.1115], ["N", 0.1667, 0.6667, 0.1253], ["N", 0.3333, 1.0, 0.1253], ["N", 0.1667, 0.1667, 0.1253], ["N", 0.3333, 0.5, 0.1253], ["N", 0.5, 0.8333, 0.1253], ["N", 0.5, 0.3333, 0.1253], ["N", 0.6667, 0.6667, 0.1253], ["N", 0.8333, 1.0, 0.1253], ["N", 0.6667, 0.1667, 0.1253], ["N", 0.8333, 0.5, 0.1253], ["N", 0.0, 0.8333, 0.1253], ["N", 1.0, 0.3333, 0.1253], ["Ga", 0.1667, 0.6667, 0.1673], ["Ga", 0.3333, 1.0, 0.1673], ["Ga", 0.1667, 0.1667, 0.1673], ["Ga", 0.3333, 0.5, 0.1673], ["Ga", 0.5, 0.8333, 0.1673], ["Ga", 0.5, 0.3333, 0.1673], ["Ga", 0.6667, 0.6667, 0.1673], ["Ga", 0.8333, 1.0, 0.1673], ["Ga", 0.6667, 0.1667, 0.1673], ["Ga", 0.8333, 0.5, 0.1673], ["Ga", 0.0, 0.8333, 0.1673], ["Ga", 1.0, 0.3333, 0.1673], ["N", 0.0, 0.5, 0.1811], ["N", 0.1667, 0.8333, 0.1811], ["N", 0.0, 0.0, 0.1811], ["N", 0.1667, 0.3333, 0.1811], ["N", 0.3333, 0.6667, 0.1811], ["N", 0.3333, 0.1667, 0.1811], ["N", 0.5, 0.5, 0.1811], ["N", 0.6667, 0.8333, 0.1811], ["N", 0.5, 0.0, 0.1811], ["N", 0.6667, 0.3333, 0.1811], ["N", 0.8333, 0.6667, 0.1811], ["N", 0.8333, 0.1667, 0.1811], ["Ga", 0.0, 0.5, 0.2231], ["Ga", 0.1667, 0.8333, 0.2231], ["Ga", 0.0, 0.0, 0.2231], ["Ga", 0.1667, 0.3333, 0.2231], ["Ga", 0.3333, 0.6667, 0.2231], ["Ga", 0.3333, 0.1667, 0.2231], ["Ga", 0.5, 0.5, 0.2231], ["Ga", 0.6667, 0.8333, 0.2231], ["Ga", 0.5, 0.0, 0.2231], ["Ga", 0.6667, 0.3333, 0.2231], ["Ga", 0.8333, 0.6667, 0.2231], ["Ga", 0.8333, 0.1667, 0.2231], ["N", 0.1667, 0.6667, 0.2368], ["N", 0.3333, 1.0, 0.2368], ["N", 0.1667, 0.1667, 0.2368], ["N", 0.3333, 0.5, 0.2368], ["N", 0.5, 0.8333, 0.2368], ["N", 0.5, 0.3333, 0.2368], ["N", 0.6667, 0.6667, 0.2368], ["N", 0.8333, 1.0, 0.2368], ["N", 0.6667, 0.1667, 0.2368], ["N", 0.8333, 0.5, 0.2368], ["N", 0.0, 0.8333, 0.2368], ["N", 1.0, 0.3333, 0.2368], ["H", 0.3333, 1.0, 0.2587], ["H", 0.1667, 0.1667, 0.2587], ["H", 0.3333, 0.5, 0.2587], ["H", 0.5, 0.8333, 0.2587], ["H", 0.6667, 0.6667, 0.2587], ["H", 0.6667, 0.1667, 0.2587], ["H", 0.8333, 0.5, 0.2587], ["H", 0.0, 0.8333, 0.2587], ["H", 1.0, 0.3333, 0.2587], ["N", 0.8169, 0.666, 0.9551], ["Mg", 0.2543, 0.3738, 0.8536], ["Al", 0.6674, 0.9395, 0.8754], ["O", 0.6664, 0.8268, 0.9585], ["Al", 0.0317, 0.4586, 0.8902], ["O", 0.4803, 0.1193, 0.6902], ["O", 0.36, 0.2064, 0.644], ["Mg", 0.7043, 0.0715, 0.7582], ["N", 0.7157, 0.9998, 0.6846], ["O", 0.8319, 0.3961, 0.7682], ["O", 0.0008, 0.5096, 0.9621], ["Mg", 0.8387, 0.499, 0.671], ["Al", 0.8007, 0.0338, 0.8153], ["O", 0.5394, 0.3899, 0.7715], ["O", 0.4852, 0.1164, 0.8609], ["O", 0.028, 0.1984, 0.9229], ["O", 0.1875, 0.8468, 0.6427], ["O", 0.5059, 0.4984, 0.6424], ["Mg", 0.0241, 0.8327, 0.6654], ["N", 0.1072, 0.9319, 0.7988], ["Mg", 0.5795, 0.5736, 0.8792], ["Mg", 0.5154, 0.7311, 0.8301], ["O", 0.798, 0.6493, 0.7676], ["O", 0.0442, 0.3274, 0.8689], ["O", 0.5912, 0.8914, 0.7374], ["O", 0.1003, 0.2738, 0.762], ["Al", 0.1756, 0.3456, 0.7954], ["Al", 0.3746, 0.6115, 0.7632], ["O", 0.1837, 0.9257, 0.8572], ["O", 0.3483, 0.678, 0.9592], ["Mg", 0.8306, 0.484, 0.9412], ["Mg", 0.2386, 0.0518, 0.7224], ["O", 0.6797, 0.8359, 0.6393], ["N", 0.0123, 0.9982, 0.9566], ["Mg", 0.9005, 0.7302, 0.7248], ["O", 0.5063, 0.4987, 0.9639], ["O", 0.9288, 0.7615, 0.8415], ["Al", 0.1102, 0.8194, 0.827], ["Mg", 0.1757, 0.7072, 0.7233], ["Al", 0.1721, 0.5874, 0.8337], ["O", 0.596, 0.1532, 0.7446], ["Mg", 0.0042, 0.346, 0.9426], ["Mg", 0.4962, 0.8362, 0.662], ["Al", 0.8832, 0.5889, 0.8507], ["Mg", 0.6631, 0.1577, 0.9376], ["O", 0.8129, 0.9498, 0.7817], ["O", 0.1699, 0.3396, 0.9647], ["Al", 0.6431, 0.6561, 0.9471], ["O", 0.1651, 0.5128, 0.9166], ["O", 0.6578, 0.3267, 0.6408], ["Al", 0.4415, 0.0157, 0.8924], ["Al", 0.6212, 0.5702, 0.7781], ["N", 0.6339, 0.4531, 0.69], ["Mg", 0.3326, 0.5017, 0.9355], ["O", 0.2799, 0.9044, 0.747], ["Mg", 0.5077, 0.8462, 0.9392], ["Al", 0.3725, 0.3461, 0.7549], ["Mg", 0.6317, 0.2848, 0.712], ["O", 0.9123, 0.9939, 0.8351], ["O", 0.8331, 0.1604, 0.6389], ["O", 0.1787, 0.3429, 0.6419], ["Mg", 0.4686, 0.3153, 0.9458], ["Mg", 0.6167, 0.2633, 0.7792], ["O", 0.0377, 0.9323, 0.7382], ["O", 0.7673, 0.768, 0.7043], ["N", 0.0562, 0.6101, 0.8662], ["O", 0.5376, 0.6165, 0.9167], ["O", 0.9783, 0.0021, 0.644], ["Al", 0.5278, 0.3548, 0.6584], ["O", 0.8251, 0.1792, 0.795], ["Mg", 0.3517, 0.8655, 0.787], ["Mg", 0.1113, 0.0584, 0.8379], ["Mg", 0.8597, 0.8508, 0.8699], ["Mg", 0.1758, 0.661, 0.9424], ["Al", 0.8476, 0.1696, 0.7004], ["Al", 0.056, 0.3726, 0.6623], ["Al", 0.0079, 0.1705, 0.8865], ["Al", 0.1141, 0.8697, 0.7633], ["O", 0.8463, 0.0067, 0.8904], ["O", 0.848, 0.673, 0.6444], ["O", 0.3076, 0.3101, 0.9227], ["Al", 0.8977, 0.5698, 0.7768], ["O", 0.1808, 0.5097, 0.6845], ["O", 0.6501, 0.3224, 0.9573], ["O", 0.003, 0.4849, 0.6438], ["O", 0.1406, 0.8196, 0.9589], ["O", 0.8785, 0.3798, 0.9123], ["O", 0.9959, 0.8097, 0.9051], ["O", 0.2816, 0.8629, 0.9071], ["Al", 0.1576, 0.1893, 0.9462], ["O", 0.5441, 0.6289, 0.7507], ["O", 0.4423, 0.7533, 0.7875], ["O", 0.0224, 0.2335, 0.6872], ["O", 0.2909, 0.1677, 0.7562], ["N", 0.5851, 0.9882, 0.9048], ["O", 0.1588, 0.1602, 0.8754], ["O", 0.3411, 0.6785, 0.6405], ["Al", 0.6561, 0.8411, 0.707], ["Al", 0.815, 0.0005, 0.6528], ["O", 0.342, 0.4552, 0.7805], ["Al", 0.129, 0.8002, 0.8851], ["O", 0.208, 0.7425, 0.8153], ["O", 0.3024, 0.1555, 0.9635], ["O", 0.0104, 0.6803, 0.6933], ["Al", 0.3374, 0.9874, 0.6677], ["Mg", 0.8687, 0.3557, 0.8136], ["O", 0.4862, 0.9978, 0.6422], ["Mg", 0.1831, 0.4085, 0.7197], ["O", 0.0356, 0.6887, 0.7551], ["Mg", 0.2991, 0.1163, 0.7949], ["O", 0.4068, 0.1434, 0.9113], ["O", 0.3322, 0.8399, 0.6895], ["O", 0.4485, 0.0631, 0.8002], ["Mg", 0.6812, 0.6663, 0.6638], ["O", 0.2351, 0.5826, 0.7422], ["Mg", 0.5463, 0.5484, 0.7124], ["O", 0.6427, 0.686, 0.8058], ["Mg", 0.3119, 0.9953, 0.944], ["O", 0.8016, 0.2973, 0.6904], ["O", 0.1924, 0.0148, 0.6823], ["Mg", 0.658, 0.1595, 0.6608], ["O", 0.7227, 0.5148, 0.8681], ["O", 0.4851, 0.9999, 0.9598], ["O", 0.8704, 0.1517, 0.7362], ["N", 0.637, 0.9773, 0.8364], ["Mg", 0.1784, 0.6746, 0.664], ["O", 0.3523, 0.3945, 0.72], ["Mg", 0.5842, 0.327, 0.8558], ["Mg", 0.8535, 0.0236, 0.9376], ["O", 0.9051, 0.5511, 0.8145], ["O", 0.822, 0.1647, 0.9596], ["O", 0.2156, 0.242, 0.818], ["Al", 0.9856, 0.8259, 0.9433], ["Al", 0.3261, 0.2286, 0.8922], ["Mg", 0.9457, 0.3104, 0.7632], ["Mg", 0.1608, 0.1603, 0.662], ["Mg", 0.9799, 0.066, 0.7545], ["Al", 0.563, 0.0936, 0.8301], ["O", 0.3207, 0.5749, 0.8436], ["O", 0.6698, 0.2793, 0.8231], ["O", 0.0859, 0.4316, 0.8096], ["O", 0.4314, 0.3676, 0.8684], ["Mg", 0.4665, 0.9785, 0.7219], ["O", 0.5186, 0.6892, 0.6871], ["Mg", 0.8629, 0.8222, 0.8058], ["Mg", 0.3553, 0.5362, 0.6629], ["Mg", 0.6279, 0.8063, 0.7719], ["O", 0.6484, 0.7687, 0.8661]]}, "definitions": "The barrier for holes is the channel's valence edge less the insulator's, and that for electrons is the insulator's conduction edge less the channel's. By our own rule, the glass's valence edge passes over one filled level for every 20 anions, which in oxides usually puts it 0.2 to 0.7 eV under the highest, and with nitrogen can put it further. Its conduction edge passes over up to as many empty levels that are spread over fewer than ten atoms.", "run_times": ["r²SCAN and HSE06 on the channel's crystal (4 atoms): 11 s on 16 vCPUs (Intel Xeon).", "melt, quench and vibrations of the glass with PET-MAD, 6 runs (129 atoms): 2,549 to 3,671 s each on 4 vCPUs (AMD EPYC).", "r²SCAN relaxation of the glass in the DFT code, 6 runs (129 atoms): 149 to 691 s each on 16 vCPUs (Intel Xeon).", "levels of the glass in the DFT code, once with HSE06 and twice with dielectric-dependent PBE0, 6 runs (129 atoms): 318 to 436 s each on 16 vCPUs (Intel Xeon).", "melt and quench of the insulator on the channel with PET-MAD, 10 runs (316 atoms): 1,097 to 2,435 s each on 16 vCPUs (AMD EPYC, Intel Xeon).", "r²SCAN relaxation of the stack in the DFT code, 10 runs (406 atoms): 398 to 680 s each on 16 vCPUs (Intel Xeon)."]}